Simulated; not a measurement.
{"formula": "Cu5Au6Zn", "space_group": "P2/m", "property": "Mössbauer parameters", "of": {"nucleus": "197Au"}, "method": {"name": "r²SCAN", "program": "dft", "known_error": "Those of linear gold(I) were 11 to 38% too small, and those of square-planar gold(III) up to 1.9 mm/s off, most of all where the measured one is near zero."}, "notes": ["Spin–orbit coupling is left out, which can move the gradients at and beside Au. In our tests it moved some heavy elements' by next to nothing, and Bi's in Bi₂Se₃ by over half."], "caution": "Some of these results are doubtful; see the notes after them.", "structure": {"cell": {"a": 4.552, "b": 5.783, "c": 6.766, "beta": 98}, "sites": [["Cu", "1a", 0, 0, 0], ["Cu", "2m", 0.3354, 0, 0.6664], ["Cu", "2n", 0.3364, 0.5, 0.664], ["Au", "2j", 0.5, 0.2488, 0], ["Au", "4o", 0.1648, 0.249, 0.3339], ["Zn", "1b", 0, 0.5, 0]], "relaxed_in": "r²SCAN", "starting_structure": "a calculated one from the Alexandria database"}, "values": {"sites": {"Au1": {"isomer_shift_mm_per_s": null, "quadrupole_splitting_mm_per_s": 0.75, "Vzz_1e21_V_per_m2": 7.06, "asymmetry": 0.12, "Vzz_axis": "at 42° to its shortest bond (to Cu)"}, "Au2": {"isomer_shift_mm_per_s": null, "quadrupole_splitting_mm_per_s": 0.74, "Vzz_1e21_V_per_m2": 6.82, "asymmetry": 0.33, "Vzz_axis": "at 52° to its shortest bond (to Cu)"}}}, "ground_state": {"method": "r²SCAN", "program": "dft", "energy_above_hull_meV_per_atom": 0, "magnetic_order": "none"}, "notes_on_the_results": {"notes": ["The parameters are for atoms at rest. Velocities are for the γ ray of 77.3 keV. The splitting has the sign of eQVzz, for the ground level's tabulated quadrupole moment Q of +547 mb (Stone, IAEA, INDC(NDS)-0833, 2021). A site's number counts its element's sites in the structure's order.", "At Au1 the isomer shift comes out as +1.57 mm/s.", "At Au1, a coarser mesh of k-points changes the quadrupole splitting by 0.04 mm/s.", "At Au2 the isomer shift comes out as +1.52 mm/s.", "By Löwdin's projections in the DFT code, Au1's d orbitals hold 9.77 electrons, and dxy + dx²−y² − (dxz + dyz)/2 − dz² is −0.01, with z along the axis of Vzz; Au2's d orbitals hold 9.76 electrons, and dxy + dx²−y² − (dxz + dyz)/2 − dz² is −0.01, with z along the axis of Vzz. These counts move charge from anions to cations, so they compare only between sites with like neighbours, and to about 0.03 electron. A positive imbalance makes Vzz more positive, but uneven p orbitals, which aren't counted, often outweigh it.", "The isomer shift is against a source in Pt, from the density at the nucleus by a straight line that is fitted to the measured shifts of 12 sites. It misses those by nearly a fifth of their range, so the shift isn't given as a value."]}, "run_times": {"this_property": ["r²SCAN single point with electric field gradients (12 atoms, 1,078 k-points): 61 s on 16 vCPUs (Intel Xeon).", "r²SCAN single point with electric field gradients on a coarser k-mesh as a check (12 atoms, 528 k-points): 57 s on 4 vCPUs (Intel Xeon).", "r²SCAN single point (12 atoms, 528 k-points): 38 s on 16 vCPUs (AMD EPYC).", "Together these used 30 vCPU-minutes."]}}